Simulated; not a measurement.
{"material": "amorphous SiO₂/largely crystalline HfO₂ with an oxide layer of 50% Lu and 50% Sc", "family": "dipole layers between amorphous silica and largely crystalline hafnia", "design": {"dopant": "Sc", "codopant": "Lu", "share": 50}, "added_cations_1e14_per_cm2": {"Lu": 3.63, "Sc": 3.63}, "method": "Learned potentials made this structure. NEP89 quenched the two films, and PET-MAD relaxed them, and then, with every mass set to 25 u, melted the middle of the stack at 5000 K, held it at 3200 K for 4.5 ps, cooled it to 1400 K in 9 ps and then to 100 K, and relaxed it. r²SCAN at 500 eV (PAW, Γ point, dipole correction) then relaxed it for up to 12 steps, towards 0.12 eV/Å. Atoms tagged 0 stayed where the potentials put them, and those tagged 2 moved as one body. The undoped stacks' and crystalline oxides' values were calculated beforehand in the DFT code, with the same PAW files. A threshold shift is the vacuum step of a blank, which is the same stack with a layer of HfO₂, less this stack's.", "check_against_measurements": "This method missed its check: for six elements, differences between mean shifts were 0.32 V off, where 0.25 was allowed and predicting no change gives 0.44. That supports a large change's direction, and not its size. The other quantities are unchecked. No measured shift was compared for Lu. Measured with Sc alone, in other stacks: −0.05 V for a whole film of its oxide, with fixed charge taken out (Adachi et al., ECS Transactions 11(4), 157, 2007).", "limits": "There is no silicon channel, gate metal or fixed charge, and the layer was put at the interface by hand. The potentials have no explicit long-range electrostatics. PET-MAD's energies favour large dipoles more than r²SCAN's do, so it probably exaggerates differences between layers. The slab's free faces can set its gap. The melt's height is fixed by an assumed volume for each oxide, which the added thickness mostly repeats.", "note": "This is one small glass. Its step scatters from glass to glass by 0.6 to 1.2 V, depending on the layer, so only the mean of many is a prediction. A state's shares are as the DFT code divides it among the atoms, and another division would give other shares.", "zero_of_the_shifts": "The blank only adds HfO₂ to HfO₂, which should shift nothing, yet its vacuum step lies 0.26 ± 0.05 V from that of the stack with no layer, for an unknown cause. So the zero of these shifts is unsure by about that much, and those from the blank were mostly more negative than the measured ones. This layer's mean shift is negative from the blank and positive from the stack with no layer, so the calculation doesn't show which way it moves a threshold.", "threshold_shift_of_all_cells_V": {"mean": -0.151, "standard_error": 0.079, "cells": 128, "mean_from_the_stack_with_no_layer": 0.113}, "r2SCAN": {"vacuum_step_hafnia_less_silica_eV": -1.894, "slab_gap_eV": 3.886, "highest_filled_state_shares": {"Si": 0.0, "O": 0.94, "Hf": 0.04, "Sc": 0.0, "Lu": 0.02}, "lowest_empty_state_shares": {"Si": 0.0, "O": 0.4, "Hf": 0.6, "Sc": 0.0, "Lu": 0.0}, "threshold_shift_V": -0.038, "largest_force_left_eV_per_angstrom": 0.115, "dopants": {"Lu": {"effective_coordination_number": 4.77, "oxygen_bond_angstrom": 2.168, "share_of_its_oxygens_on_Si": 0.5, "share_of_its_oxygens_on_Hf": 0.5}, "Sc": {"effective_coordination_number": 5.24, "oxygen_bond_angstrom": 2.099, "share_of_its_oxygens_on_Si": 0.47, "share_of_its_oxygens_on_Hf": 0.58}}, "Si_O_Si_bridges": 39, "oxygens_on_one_Si": 18, "O_O_bonds": 0}, "structure_from_the_learned_potentials": {"cell_angstrom": [10.5, 10.5, 29.0], "elements": "Si O O O O Si Si O O O Si O Si O O Si Si O Si Si O O O O O O O Si O O Si O O O O O O O Si O Si Si O O Si O Si O O O O Si O O O O Si O O O Si O O Si O O Si O O Si Si Si O Hf Hf O O O O O O O O Hf O Hf O O O O O Hf O Hf O Hf O O O O O Hf Hf O O Hf Hf O O O O O Hf Hf O O O O Hf Hf O O O O Hf Hf O O O O Hf Hf O O Hf Hf O Hf Hf O O O Hf O O O Sc Lu O O O Lu O Lu O O O O O Sc O Lu Sc Sc", "tags": "00000101101101110010101010110010110000110110010101101101111000011010010022122212111111222121212112212111221211122211112212211211122222211221221111111111111111111111", "positions_angstrom": [[2.89, 8.423, 5.832], [7.888, 6.806, 6.18], [8.286, 2.009, 7.158], [9.665, 8.575, 5.684], [4.387, 8.602, 5.257], [3.551, 10.483, 16.454], [6.776, 9.222, 8.713], [4.048, 3.143, 9.945], [0.991, 4.673, 13.323], [8.072, 8.752, 7.85], [0.601, 0.759, 16.529], [9.837, 4.934, 10.647], [1.938, 3.24, 6.899], [7.268, 10.102, 9.976], [6.364, 4.366, 14.719], [9.17, 6.138, 9.879], [1.843, 8.073, 8.373], [3.144, 2.26, 6.419], [10.296, 8.7, 11.102], [1.388, 6.0, 6.374], [6.334, 2.267, 10.639], [4.971, 0.527, 5.667], [3.605, 8.886, 12.291], [1.742, 9.541, 5.475], [7.782, 6.418, 10.615], [8.966, 5.626, 8.368], [10.005, 7.55, 9.994], [7.736, 3.482, 14.615], [0.643, 9.047, 7.832], [0.4, 2.81, 6.595], [0.114, 1.095, 10.211], [2.182, 4.626, 6.136], [5.323, 5.958, 11.316], [9.903, 6.094, 16.85], [7.006, 9.18, 5.422], [5.868, 2.868, 6.111], [1.496, 6.551, 7.905], [10.315, 5.756, 6.076], [2.486, 7.955, 11.623], [6.061, 7.899, 9.404], [8.16, 8.385, 6.255], [7.396, 9.536, 11.529], [8.923, 9.14, 11.841], [10.125, 0.452, 6.204], [8.85, 5.644, 6.745], [1.444, 2.019, 10.594], [0.329, 9.528, 6.294], [2.328, 8.041, 9.953], [4.987, 1.571, 8.17], [9.87, 0.79, 15.505], [2.778, 6.473, 12.316], [9.874, 1.693, 7.176], [0.386, 10.051, 10.438], [6.442, 8.269, 11.876], [2.157, 7.042, 5.396], [5.456, 7.382, 14.366], [6.308, 7.025, 10.743], [1.913, 4.39, 10.966], [0.937, 8.224, 12.129], [5.635, 9.435, 7.587], [4.702, 1.822, 6.578], [6.578, 3.609, 8.472], [3.113, 8.473, 7.449], [2.381, 4.898, 12.467], [6.776, 0.134, 12.51], [1.97, 3.516, 8.484], [2.447, 3.228, 9.976], [10.328, 1.296, 8.661], [8.047, 4.34, 6.281], [5.502, 2.66, 9.331], [7.188, 3.207, 7.003], [5.518, 9.542, 5.973], [3.489, 2.179, 21.916], [10.488, 0.709, 23.309], [3.186, 7.37, 15.595], [6.984, 2.179, 21.92], [5.234, 4.666, 23.686], [5.239, 7.107, 23.736], [4.844, 8.633, 20.027], [5.24, 9.916, 23.682], [7.001, 6.352, 17.02], [8.861, 8.839, 16.143], [6.968, 9.027, 18.196], [3.57, 10.435, 19.767], [1.666, 0.732, 19.675], [10.404, 5.85, 19.731], [10.485, 4.707, 21.728], [10.483, 7.43, 21.923], [10.494, 9.958, 21.724], [6.696, 9.595, 14.987], [1.741, 9.913, 23.68], [7.316, 7.658, 15.472], [3.486, 4.707, 21.73], [3.356, 7.505, 18.889], [10.486, 2.181, 21.922], [3.53, 4.461, 19.573], [8.436, 6.02, 19.404], [3.487, 7.428, 21.926], [8.734, 4.666, 23.684], [4.747, 6.059, 19.455], [6.991, 7.426, 21.917], [7.946, 0.329, 15.937], [0.133, 7.941, 16.799], [2.031, 5.983, 19.44], [1.741, 1.855, 23.732], [3.489, 0.709, 23.307], [5.5, 2.355, 18.125], [8.733, 7.111, 23.743], [2.099, 7.673, 17.279], [5.073, 3.241, 20.04], [4.549, 1.216, 16.716], [3.493, 9.953, 21.725], [6.987, 5.96, 23.313], [8.735, 3.296, 22.211], [1.81, 3.377, 20.129], [4.035, 3.831, 17.714], [9.913, 4.059, 18.94], [6.669, 3.818, 17.513], [6.986, 0.711, 23.311], [8.736, 8.546, 22.208], [10.472, 7.7, 18.856], [1.734, 4.663, 23.684], [8.741, 9.919, 23.676], [4.464, 7.059, 17.171], [0.35, 2.27, 19.24], [1.736, 8.544, 22.208], [9.35, 0.882, 19.533], [2.004, 8.753, 20.096], [3.898, 9.372, 15.286], [5.234, 1.859, 23.739], [5.236, 3.298, 22.211], [5.24, 8.544, 22.209], [1.73, 7.105, 23.738], [6.987, 9.956, 21.728], [10.482, 5.959, 23.314], [7.358, 10.422, 19.429], [0.32, 9.981, 17.568], [1.737, 3.297, 22.209], [3.484, 5.958, 23.316], [8.695, 8.942, 20.179], [8.735, 1.859, 23.738], [6.988, 4.704, 21.729], [0.109, 9.62, 19.596], [3.487, 9.699, 17.914], [3.604, 4.02, 12.911], [8.429, 6.698, 14.248], [7.52, 1.928, 12.084], [5.09, 5.412, 13.357], [8.876, 4.025, 15.626], [8.412, 3.555, 13.063], [9.44, 1.67, 11.204], [10.322, 3.558, 11.925], [3.776, 5.545, 15.173], [6.658, 7.167, 19.122], [7.403, 1.881, 14.674], [7.306, 1.137, 17.687], [5.409, 0.762, 19.53], [2.076, 0.472, 15.945], [1.102, 7.286, 15.074], [8.42, 4.832, 17.559], [0.654, 2.146, 17.344], [10.147, 5.671, 14.745], [5.185, 9.182, 13.572], [5.222, 5.152, 16.611]]}, "structure_after_r2SCAN": {"cell_angstrom": [10.5, 10.5, 29.0], "elements": "Si O O O O Si Si O O O Si O Si O O Si Si O Si Si O O O O O O O Si O O Si O O O O O O O Si O Si Si O O Si O Si O O O O Si O O O O Si O O O Si O O Si O O Si O O Si Si Si O Hf Hf O O O O O O O O Hf O Hf O O O O O Hf O Hf O Hf O O O O O Hf Hf O O Hf Hf O O O O O Hf Hf O O O O Hf Hf O O O O Hf Hf O O O O Hf Hf O O Hf Hf O Hf Hf O O O Hf O O O Sc Lu O O O Lu O Lu O O O O O Sc O Lu Sc Sc", "tags": "00000101101101110010101010110010110000110110010101101101111000011010010022122212111111222121212112212111221211122211112212211211122222211221221111111111111111111111", "positions_angstrom": [[2.89, 8.423, 5.832], [7.888, 6.806, 6.18], [8.286, 2.009, 7.158], [9.665, 8.575, 5.684], [4.387, 8.602, 5.257], [3.706, 10.858, 16.271], [6.776, 9.222, 8.713], [4.075, 3.137, 9.941], [1.078, 4.774, 13.286], [8.072, 8.752, 7.85], [0.75, 1.117, 16.34], [9.982, 4.995, 10.584], [1.938, 3.24, 6.899], [7.291, 10.153, 9.922], [6.501, 4.627, 14.652], [9.23, 6.176, 9.859], [1.843, 8.073, 8.373], [3.144, 2.26, 6.419], [10.342, 8.746, 11.076], [1.388, 6.0, 6.374], [6.361, 2.276, 10.638], [4.971, 0.527, 5.667], [3.635, 8.972, 12.27], [1.742, 9.541, 5.475], [7.87, 6.446, 10.659], [8.966, 5.626, 8.368], [10.041, 7.608, 9.958], [7.865, 3.739, 14.516], [0.643, 9.047, 7.832], [0.4, 2.81, 6.595], [0.126, 1.14, 10.213], [2.182, 4.626, 6.136], [5.384, 6.025, 11.293], [10.169, 6.36, 16.79], [7.006, 9.18, 5.422], [5.868, 2.868, 6.111], [1.496, 6.551, 7.905], [10.315, 5.756, 6.076], [2.528, 8.022, 11.603], [6.114, 7.888, 9.39], [8.16, 8.385, 6.255], [7.466, 9.629, 11.469], [8.979, 9.223, 11.81], [10.125, 0.452, 6.204], [8.85, 5.644, 6.745], [1.447, 2.079, 10.598], [0.329, 9.528, 6.294], [2.354, 8.078, 9.939], [4.987, 1.571, 8.17], [9.991, 1.111, 15.344], [2.861, 6.547, 12.281], [9.874, 1.693, 7.176], [0.453, 10.107, 10.449], [6.515, 8.362, 11.83], [2.157, 7.042, 5.396], [5.562, 7.633, 14.286], [6.399, 7.072, 10.746], [2.02, 4.436, 10.958], [0.97, 8.247, 12.107], [5.635, 9.435, 7.587], [4.702, 1.822, 6.578], [6.578, 3.609, 8.472], [3.113, 8.473, 7.449], [2.475, 4.972, 12.446], [6.852, 0.24, 12.442], [1.97, 3.516, 8.484], [2.482, 3.252, 9.965], [10.328, 1.296, 8.661], [8.047, 4.34, 6.281], [5.523, 2.652, 9.328], [7.188, 3.207, 7.003], [5.518, 9.542, 5.973], [3.704, 2.613, 21.728], [10.703, 1.143, 23.121], [3.34, 7.707, 15.42], [7.199, 2.612, 21.732], [5.448, 5.1, 23.498], [5.454, 7.541, 23.549], [5.049, 9.041, 19.839], [5.455, 10.35, 23.494], [7.202, 6.718, 16.904], [9.026, 9.121, 15.977], [7.195, 9.467, 18.003], [3.778, 10.832, 19.576], [1.878, 1.127, 19.475], [10.62, 6.227, 19.513], [10.7, 5.141, 21.541], [10.698, 7.864, 21.736], [10.709, 10.392, 21.537], [6.819, 9.867, 14.879], [1.956, 10.347, 23.492], [7.47, 7.944, 15.304], [3.701, 5.141, 21.542], [3.56, 7.912, 18.686], [10.701, 2.615, 21.735], [3.728, 4.861, 19.397], [8.649, 6.432, 19.251], [3.702, 7.862, 21.738], [8.949, 5.1, 23.496], [4.971, 6.446, 19.208], [7.206, 7.86, 21.729], [8.084, 0.575, 15.838], [0.308, 8.262, 16.635], [2.244, 6.388, 19.235], [1.956, 2.288, 23.544], [3.704, 1.142, 23.119], [5.673, 2.726, 17.957], [8.948, 7.545, 23.556], [2.283, 8.088, 17.094], [5.269, 3.644, 19.871], [4.725, 1.575, 16.542], [3.708, 10.387, 21.537], [7.202, 6.394, 23.125], [8.95, 3.73, 22.023], [2.005, 3.796, 19.938], [4.192, 4.174, 17.561], [10.034, 4.39, 18.846], [6.833, 4.206, 17.407], [7.2, 1.145, 23.123], [8.951, 8.98, 22.02], [10.676, 8.095, 18.689], [1.949, 5.097, 23.497], [8.956, 10.353, 23.488], [4.657, 7.484, 16.978], [0.546, 2.646, 19.065], [1.951, 8.978, 22.02], [9.553, 1.275, 19.353], [2.219, 9.16, 19.914], [4.034, 9.73, 15.119], [5.449, 2.293, 23.551], [5.451, 3.732, 22.023], [5.454, 8.978, 22.022], [1.945, 7.539, 23.55], [7.202, 10.39, 21.54], [10.697, 6.393, 23.126], [7.572, 10.848, 19.262], [0.49, 10.334, 17.373], [1.952, 3.73, 22.021], [3.699, 6.392, 23.128], [8.896, 9.344, 19.994], [8.95, 2.293, 23.55], [7.203, 5.138, 21.541], [0.319, 10.002, 19.404], [3.655, 10.085, 17.734], [3.706, 4.136, 12.941], [8.622, 6.964, 14.142], [7.568, 2.075, 12.107], [5.142, 5.602, 13.341], [9.004, 4.306, 15.514], [8.49, 3.772, 12.957], [9.456, 1.732, 11.2], [10.421, 3.62, 11.896], [3.882, 5.837, 15.138], [6.888, 7.595, 18.955], [7.514, 2.126, 14.542], [7.507, 1.548, 17.527], [5.611, 1.163, 19.366], [2.233, 0.859, 15.755], [1.26, 7.567, 14.93], [8.592, 5.162, 17.451], [0.798, 2.502, 17.164], [10.333, 5.923, 14.656], [5.293, 9.424, 13.455], [5.374, 5.542, 16.55]]}, "run_times": ["melt and quench of 2 cells with the learned potential PET-MAD, 64 runs (164 atoms): 2,068 to 5,318 s each on 4 vCPUs (AMD EPYC, Intel Xeon).", "r²SCAN relaxation, 128 runs (164 atoms): 130 to 958 s each on 16 vCPUs (AMD EPYC, Intel Xeon).", "HSE06 single point, 4 runs (164 atoms): 495 to 709 s each on 16 vCPUs (AMD EPYC)."]}